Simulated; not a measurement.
{"solid": "Cu3Al", "about": "A crystal that was tested as a rival to conductors in their atomic layer deposition. It may be unstable, or no solid at these temperatures. It was relaxed from 2 structures of databases, of which the lowest goes on, with no shaking. No other forms were searched, so this needn't be the lowest or the usual one.", "method": "Plane-wave PAW DFT, with no Hubbard U or spin–orbit coupling. rev-vdW-DF2 made the structures, and the other functionals are single points on those. Each energy had a search for lower electronic states, and is extrapolated to no smearing. optB88-vdW is close kin to rev-vdW-DF2, so their agreement shows little, and RPBE has no dispersion, which leaves layered and molecular crystals strained or unbound. Every functional's thermal terms come from rev-vdW-DF2's harmonic phonons (by phonopy), at a fixed volume, with no electronic, magnetic or configurational entropy. Melting, sublimation and other changes of phase are ignored.", "lab_check": "Against 26 measured enthalpies of formation of silicides and aluminides, the mean absolute error was 0.032 eV an atom (5.9% of the mean size) in rev-vdW-DF2, 0.046 (8.6%) in r²SCAN+rVV10, 0.049 (9.1%) in optB88-vdW and 0.026 (4.8%) in RPBE. In rev-vdW-DF2, 226 differences between them of over 0.1 eV an atom (0.29 on average) were 15% off, and 100% had the right sign. So rev-vdW-DF2 met our pass mark (0.07 eV an atom and 15%, with differences under 50% off and 85% right in sign). Other solids weren't checked.", "formation_in_eV_an_atom": {"from": "solid Cu and solid Al", "static_energy": {"rev-vdW-DF2": -0.189, "r²SCAN+rVV10": -0.203, "optB88-vdW": -0.183, "RPBE": -0.186}, "agreement_on_that": "The methods agree on the sign, and range over 0.02 eV an atom, or 11% of their mean.", "enthalpy_at_298_K": {"rev-vdW-DF2": -0.189, "r²SCAN+rVV10": -0.202, "optB88-vdW": -0.182, "RPBE": -0.186}, "free_energy_at_200_°C": {"rev-vdW-DF2": -0.187, "r²SCAN+rVV10": -0.201, "optB88-vdW": -0.181, "RPBE": -0.185}, "free_energy_at_300_°C": {"rev-vdW-DF2": -0.187, "r²SCAN+rVV10": -0.201, "optB88-vdW": -0.18, "RPBE": -0.184}, "free_energy_at_400_°C": {"rev-vdW-DF2": -0.186, "r²SCAN+rVV10": -0.2, "optB88-vdW": -0.18, "RPBE": -0.184}}, "in_rev-vdW-DF2": {"space_group": "Pmmn (59)", "volume_in_Å³_an_atom": 12.32, "shortest_distances_in_Å": {"Al–Cu": 2.587, "Cu–Cu": 2.581}, "structure": {"cell": {"a_Å": 4.217, "b_Å": 5.185, "c_Å": 4.508, "alpha": 90.0, "beta": 90.0, "gamma": 90.0}, "fractional_positions": "Al 0.0000 0.0000 0.6660; Al 0.5000 0.5000 0.3340; Cu 0.0000 0.5000 0.6673; Cu 0.5000 0.0000 0.3327; Cu 0.0000 0.2510 0.1651; Cu 0.0000 0.7490 0.1651; Cu 0.5000 0.2490 0.8349; Cu 0.5000 0.7510 0.8349"}, "other_forms": [{"space_group": "Fm-3m (225)", "higher_by_eV_an_atom": 0.024}], "phonons": {"atoms_in_the_supercell": 32, "highest_in_cm⁻¹_with_no_LO–TO_splitting": 300, "zero_point_energy_in_eV_an_atom": 0.033, "entropy_at_298_K_in_J/K_a_mole_of_formula_units": 124.8}}, "run_times": ["rev-vdW-DF2 relaxation of a crystal, 2 runs (4 to 8 atoms): 5 to 9 s each on 16 vCPUs (AMD EPYC).", "rev-vdW-DF2 single point, with a search for lower electronic states, 2 runs (4 to 8 atoms): 8 to 15 s each on 16 vCPUs (AMD EPYC).", "r²SCAN+rVV10 single point, with a search for lower electronic states (8 atoms): 24 s on 16 vCPUs (AMD EPYC).", "optB88-vdW single point, with a search for lower electronic states (8 atoms): 17 s on 16 vCPUs (AMD EPYC).", "RPBE single point, with a search for lower electronic states (8 atoms): 13 s on 16 vCPUs (AMD EPYC).", "rev-vdW-DF2 forces for phonopy's finite displacements, in the DFT code (32 atoms): 72 s on 16 vCPUs (AMD EPYC)."]}